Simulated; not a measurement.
{"formula": "ZnS", "space_group": "F-43m", "property": "dielectric response", "method": {"name": "r²SCAN perturbation theory, at 0 K", "program": "dft", "known_error": "In our tests against measurements, in r²SCAN, electronic permittivities of main-group and closed-shell compounds were typically 4% too high (65 crystals), and static ones under 20 were 4% off (85, mostly measured at room temperature)."}, "notes": ["The indices and the reflectance, at normal incidence, hold well below the gap and above the vibrations, and the polarisability is by Clausius and Mossotti's relation.", "The listed frequencies are harmonic, at Γ and transverse, with each degenerate set given once. Stability away from Γ wasn't calculated.", "The static permittivity is for a cell that keeps its shape, so it leaves out any part from a piezoelectric strain.", "The remaining notes are on the crystal's structure and ground state.", "The gap in r²SCAN is typically 20 to 30% too narrow, by our tests."], "values": {"static_permittivity": 8.52, "electronic_permittivity": 5.43, "ionic_permittivity": 3.09, "refractive_index": 2.33, "principal_refractive_indices": [2.33, 2.33, 2.33], "birefringence": 0.0, "reflectance_below_the_gap": 0.16, "electronic_polarisability_Å3_per_formula_unit": 5.57, "static_permittivity_tensor": [[8.52, 0, 0], [0, 8.52, 0], [0, 0, 8.52]], "electronic_permittivity_tensor": [[5.43, 0, 0], [0, 5.43, 0], [0, 0, 5.43]], "born_charges_e": [{"site": "Zn", "mean": 1.99}, {"site": "S", "mean": -1.99}], "infrared_active_frequencies_cm-1": [273], "permittivity_that_each_adds": [3.09], "other_optical_frequencies_cm-1": [], "highest_polar_longitudinal_frequency_cm-1": 342}, "measured": ["The measured highest Raman-active phonon that isn't an LO mode is 278 cm⁻¹, at 16 K, by Raman scattering (Serrano et al., Physical Review B, 2004).", "The measured static permittivity is 8.37, at 300 K (quoted by Li, Journal of Physical and Chemical Reference Data, 1984).", "The measured electronic permittivity is 5.13 (quoted by Faghaninia et al., Physical Chemistry Chemical Physics, 2016).", "The measured refractive index is 2.265, for light of 2,000 nm, by minimum deviation in a prism, on a natural single crystal (Bond, Journal of Applied Physics, 1965).", "A measured frequency includes anharmonicity, which a harmonic one leaves out, and a mode that the measurement doesn't see can lie higher.", "A static permittivity can change greatly with temperature where a phonon is soft.", "An index that is measured with visible or near-infrared light lies above its long-wavelength limit, and the more so the nearer the light is to the gap.", "Measured: electronic permittivity 5.13 (cubic).", "Measured: electronic permittivity 5.14 (zincblende).", "Measured: electronic permittivity 5.2 (sphalerite).", "Measured: highest zone-centre phonon 277 cm⁻¹ (Raman scattering at room temperature).", "Measured: refractive index 2.35 (cubic, at 633 nm, bulk).", "Measured: refractive index 2.35 (sphalerite, at 589 nm).", "Measured: refractive index 2.364 (at 600 nm, minimum deviation in a prism).", "Measured on ZnS (wurtzite, P63mc): size of the birefringence 0.004 (single crystal, at 1400 nm).", "Measured on ZnS (wurtzite, P63mc): size of the birefringence 0.02.", "Measured: static permittivity 8.3 (sphalerite, at 10^12 Hz).", "Measured: static permittivity 8.32 (cubic).", "Measured: static permittivity 8.9 (300 K, oscillator fit to infrared reflectivity).", "Measured: zone-centre LO phonon 350 cm⁻¹ (zincblende, 298 K, Raman scattering).", "Measured: zone-centre LO phonon 350 cm⁻¹ (zincblende).", "Measured: zone-centre LO phonon 352 cm⁻¹ (zincblende, 298 K)."], "structure": {"cell": {"a": 5.39}, "sites": [["Zn", "4a", 0, 0, 0], ["S", "4c", 0.25, 0.25, 0.25]], "relaxed_in": "r²SCAN", "starting_structure": "a measured one from the Crystallography Open Database"}, "ground_state": {"method": "r²SCAN", "program": "dft", "energy_above_hull_meV_per_atom": 0, "magnetic_order": "none"}, "notes_on_the_results": {"notes": ["The ions' part of the static permittivity comes from the vibration at 273 cm⁻¹, whose kinetic energy is 67% S and 33% Zn."]}, "run_times": {"this_property": ["r²SCAN DFPT Γ-point phonons, permittivity and Born charges with their ground state (2 atoms, 7×7×7 k-mesh, 8×8×8 k-mesh for the field's response in a reduced basis): 71 s on 4 vCPUs (Intel Xeon)."]}}